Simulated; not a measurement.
{"formula": "CsMnBr3", "space_group": "P6_3/mmc", "property": "relaxed structure and ground state", "method": {"name": "PBE0", "program": "dft", "in_general": "The crystal is relaxed with density functional theory in a plane-wave PAW code, using PBE0, a hybrid functional with a quarter of exact exchange, with spin. DFT starts from a learned potential's guess (PET-MAD or PET-OMat) where that lies near the starting structure, and from the starting structure too where the guess goes far. A few collinear magnetic orders are tried wherever a moment survives, and the relaxation keeps the starting symmetry unless such an order lowers it. All this is at 0 K, for perfectly ordered crystals, without zero-point energy, spin–orbit coupling, a Hubbard U or long-range dispersion forces. Here r²SCAN relaxes each crystal first and searches its magnetic orders. PBE0 then relaxes it again on a coarser k-mesh, and its energy is corrected to the usual mesh by the change that r²SCAN shows between the two. In HSE06, where we tested it, that leaves an error of about 2 meV per atom in an insulator, and up to 20 in a metal. Where both functionals give a crystal no moments and a gap of over 0.15 eV, and r²SCAN shows that the coarser mesh displaces its structure, that is corrected in the same way."}, "caution": "Some of these results are doubtful; see the notes after them.", "structure": {"cell": {"a": 7.786, "c": 6.567}, "sites": [["Cs", "2c", "1/3", "2/3", 0.25], ["Mn", "2a", 0, 0, 0], ["Br", "6h", 0.8416, 0.6832, 0.25]], "relaxed_in": "PBE0", "starting_structure": "a measured one from the Crystallography Open Database", "before_relaxation": {"space_group": "P6_3/mmc", "cell": {"a": 7.618, "c": 6.519}, "sites": [["Cs", "2c", "1/3", "2/3", 0.25], ["Mn", "2a", 0, 0, 0], ["Br", "6h", 0.847, 0.694, 0.25]]}}, "values": {"volume_Å3_per_atom": 34.47, "density_g_per_cm3": 4.12, "formation_energy_eV_per_atom": -1.641, "band_gap_eV": 5.48, "least_direct_gap_eV": 5.48, "magnetic_order": "antiferromagnetic", "net_spin_moment_μB_per_formula_unit": 0.0, "largest_atomic_spin_moment_μB": 4.55}, "measured": ["Measured at an unlisted temperature: a = 7.618 Å and c = 6.519 Å (Seifert and Dau, Zeitschrift für anorganische und allgemeine Chemie 391, 302, 1972; COD 1532232). The relaxed volume is 5.2% larger. In the measured cell, the relaxed fractional coordinates put every atom within 0.08 Å of its measured place."], "notes_on_the_results": {"notes": ["Relaxed CsMnBr₃: space group P6_3/mmc, 10 atoms in the primitive cell, 34.47 Å³ per atom, 4.12 g/cm³", "Neighbours: Cs has 12 Br (6 at 3.89 and 6 at 4.04 Å) [CsBr₁₂ anticuboctahedron]. Mn has 6 Br at 2.69 Å [MnBr₆ octahedron, angles 87 to 93°]. Br has 2 Mn at 2.69 Å (75° apart) and 4 Cs (2 at 3.89 and 2 at 4.04 Å). The shortest Mn–Mn distance is 3.28 Å.", "Formation energy: −1.641 eV per atom, from bcc Cs (space group Im-3m), antiferromagnetic δ-Mn (space group Im-3m, not its usual form) and solid Br₂ (space group Cmce).", "Magnetism: antiferromagnetic, with no net moment. Spins are opposed in all of the Mn–Mn pairs at 3.28 Å. The spins form alternating (102) layers, 3.0 Å apart. The moments within atomic spheres, whose radii are about 0.4 of each atom's shortest bond and so grow with it, are Mn ±4.55 μB. r²SCAN searched the magnetic orders from six collinear starts, and its best with opposed spins was then relaxed in PBE0, as were parallel spins. In PBE0 it lies 24 meV per Mn below them. In r²SCAN itself, the best order with opposed spins lies 32 meV per Mn below parallel spins.", "This order shifts atoms by up to 0.01 Å, which is averaged out in the structure above.", "r²SCAN had relaxed the crystal to 33.13 Å³ per atom.", "Band gap (PBE0): 5.48 eV, direct. That is in the zone of the magnetic cell, which is twice as large as the crystal's primitive cell and folds its bands. On this structure r²SCAN's gap is 3.39 eV, and its least direct gap is 3.40 eV."]}, "run_times": {"this_calculation": ["r²SCAN single point, 13 runs (spin-polarised): from 7 s (10 atoms, 3×3×3 k-mesh, light settings) to 24 s (20 atoms, 6 k-points) on 4 vCPUs, summing to 2.6 min.", "r²SCAN single point, 3 runs (20 atoms, spin-polarised): from 9 s to 17 s (both of those: 72 k-points) on 16 vCPUs, summing to 38 s.", "r²SCAN relaxation (10 atoms, 36 k-points, spin-polarised, 6 steps): 16 s on 4 vCPUs (AMD EPYC).", "r²SCAN relaxation (20 atoms, 18 k-points, spin-polarised, 5 steps): 8 s on 16 vCPUs (AMD EPYC).", "PBE0 single point, 2 runs (spin-polarised): 11 s (10 atoms, 12 k-points) and 16 s (20 atoms, 6 k-points) on 16 vCPUs (AMD EPYC).", "PBEsol+U single point, 2 runs (spin-polarised): 5 s (10 atoms, 12 k-points) and 7 s (20 atoms, 4 k-points) on 4 vCPUs (AMD EPYC).", "PBE0 single point, 2 runs (spin-polarised): 29 s (10 atoms, 12 k-points) and 2.0 min (20 atoms, 6 k-points) on 16 vCPUs (AMD EPYC).", "PBE0 relaxation, 2 runs (spin-polarised): 28 s (10 atoms, 12 k-points, 5 steps) and 62 s (20 atoms, 6 k-points, 4 steps) on 16 vCPUs (AMD EPYC).", "r²SCAN single point with band energies, 2 runs (20 atoms, 72 k-points, spin-polarised): 22 s (bands at 22 k-points) and 27 s (bands at 37 k-points) on 16 vCPUs (Intel Xeon).", "PBE0 single point with band energies (20 atoms, 8 k-points, bands at 3 k-points, spin-polarised): 33 s on 16 vCPUs (AMD EPYC).", "Together these used 2.0 vCPU-hours."]}}